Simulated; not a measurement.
{"property": "energy of a planar fault", "host": "GaN", "host_structure": "wurtzite", "fault": "I1 stacking fault on (0 0 0 1)", "condition": "−3% of normal strain", "series": ["The I1 stacking fault on (0 0 0 1) in wurtzite GaN, by normal strain"], "definition": "The energy is the excess over the perfect crystal, for each unit of the fault's area. The strain lies along the normal, with the plane's lattice held. Every functional's energy is at r²SCAN's constant normal stress, and counts the work done against that, which is most of the strain's effect, so their agreement on it says little.", "method": "r²SCAN, with plane waves and PAW, in a periodic cell of 38 atoms with no vacuum, and one fault in its 48 Å. The stacking defines the structure, so none was searched for. The atoms and the cell relaxed along the normal, keeping the threefold symmetry. The plane waves faded out smoothly about a cutoff of 510 eV, with Gaussian smearing of 0.01 eV, and energies are taken to zero width. It was relaxed on 9×9×1 k-points, and its energy is on 14×14×1 (generalised). The DFT code's search for lower electronic states ran on each final structure, and included magnetic ones. HSE06, PBEsol and LDA repeated it as single points on r²SCAN's structures, at 480, 480 and 480 eV. The structures were scaled by 1.000 for PBEsol and 0.991 for LDA, which brings the pure host to that functional's own volume. HSE06 took the coarser mesh, and its energies add r²SCAN's change from that to the finer one. TASK gave band edges alone. There is no spin–orbit coupling, and no vibration or temperature. Neighbours are listed out to 2.37 Å, or to 1.22 times the nearest one's distance if that is more.", "known_errors": "Against measured intrinsic, I2 and single Shockley faults in 20 semiconductors, the median error was 10% (6 mJ/m²) in r²SCAN, 11% in HSE06, 18% in PBEsol and 29% in LDA. r²SCAN missed by a factor of 1.7 to 4.6 in ZnO, where it was low, and in GaN, InN, BeO, ZnS and ZnSe, where it was high. Other stackings' energies weren't checked. Cells half as long again moved 14 faults' energies by 1.2 mJ/m² (0.5%) on average, and at most by 9 (2.5%). The effect of strain or of carriers hasn't been checked against measurements.", "fault_energy_mJ_per_m2": {"r2SCAN": 32.4, "HSE06": 45.0, "PBEsol": 26.8, "LDA": 23.5}, "agreement": "The methods agree on the sign. They span 21.5, or 67% of their mean size.", "band_edges": {"about": "These are one-electron levels of the repeated cell, with no exciton. Each shift is from the perfect crystal's edge, aligned by the atoms' potentials midway between faults, and a narrowing over the gap means that the bands overlap. r²SCAN looked for the edges at the crystal's valleys and along lines of the plane's zone, and the other functionals took its best k-points, which are in the cell's first two reciprocal vectors. A share is a level's within 5 Å of a fault's middle, where 21% of the atoms lie. A level that the fault binds weakly or repels depends on the faults' spacing, and on the field that their steps of potential leave between them. A shift away from the gap comes from the repetition, and a lone fault has none. Against 12 measured falls of an exciton's energy at stacking faults, HSE06's narrowing had a median error of 23% (0.03 eV). It was within 15% for six of seven faults in 4H-SiC and 78% too large for the (4,1) fault, and 31 to 52% too small in GaN, ZnO and GaAs. Other boundaries' levels weren't checked. Cells half as long again moved five narrowings by 0.02 eV (14%) on average, and more than doubled 3C-SiC's, which is polar.", "HSE06": {"perfect_gap_eV": 3.404, "narrowing_eV": 0.03, "last_filled_level": {"shift_eV": 0.006, "share_near_a_fault": 0.22, "k_in_the_plane": [0.0, 0.0]}, "first_empty_level": {"shift_eV": -0.023, "share_near_a_fault": 0.28, "k_in_the_plane": [0.0, 0.0]}}, "r2SCAN": {"perfect_gap_eV": 2.534, "narrowing_eV": 0.027, "last_filled_level": {"shift_eV": 0.006, "share_near_a_fault": 0.22, "k_in_the_plane": [0.0, 0.0]}, "first_empty_level": {"shift_eV": -0.022, "share_near_a_fault": 0.27, "k_in_the_plane": [0.0, 0.0]}}, "TASK": {"perfect_gap_eV": 3.276, "narrowing_eV": 0.035, "last_filled_level": {"shift_eV": 0.007, "share_near_a_fault": 0.23, "k_in_the_plane": [0.0, 0.0]}, "first_empty_level": {"shift_eV": -0.028, "share_near_a_fault": 0.29, "k_in_the_plane": [0.0, 0.0]}}, "agreement_on_the_narrowing": "The methods agree on the sign. They span 0.008, or 26% of their mean size."}, "rise_in_an_electron's_potential_energy_across_the_fault_towards_the_cation_face_eV": {"r2SCAN": -0.132, "HSE06": -0.138, "PBEsol": -0.125, "LDA": -0.125}, "at_the_fault_r2SCAN": {"energy_for_each_cell_of_the_plane_meV": 17.8, "area_of_that_cell_ang2": 8.78, "on_the_coarser_mesh_mJ_per_m2": 32.4, "expansion_along_the_normal_ang": 0.008, "layers_by_cubic_or_hexagonal_stacking": "hhhhhhhhhchhhhhhhhh", "nearest_inequivalent_atoms": [{"element": "N", "height_ang": -4.07, "stacking": "hexagonal", "neighbours_ang": "1 Ga at 1.923, 3 Ga at 1.931", "bader_charge_e": -1.68}, {"element": "Ga", "height_ang": -3.48, "stacking": "hexagonal", "neighbours_ang": "1 N at 1.923, 3 N at 1.931", "bader_charge_e": 1.68}, {"element": "N", "height_ang": -1.55, "stacking": "hexagonal", "neighbours_ang": "1 Ga at 1.923, 3 Ga at 1.930", "bader_charge_e": -1.68}, {"element": "Ga", "height_ang": -0.97, "stacking": "cubic", "neighbours_ang": "4 N at 1.929", "bader_charge_e": 1.68}, {"element": "N", "height_ang": 0.96, "stacking": "cubic", "neighbours_ang": "1 Ga at 1.926, 3 Ga at 1.932", "bader_charge_e": -1.67}, {"element": "Ga", "height_ang": 1.56, "stacking": "hexagonal", "neighbours_ang": "1 N at 1.923, 3 N at 1.932", "bader_charge_e": 1.67}, {"element": "N", "height_ang": 3.48, "stacking": "hexagonal", "neighbours_ang": "1 Ga at 1.923, 3 Ga at 1.931", "bader_charge_e": -1.68}, {"element": "Ga", "height_ang": 4.07, "stacking": "hexagonal", "neighbours_ang": "1 N at 1.923, 3 N at 1.931", "bader_charge_e": 1.68}]}, "perfect_crystal_r2SCAN": {"space_group": "P6_3mc (186)", "unstrained_cell_to_which_the_indices_refer": {"a_ang": 3.184, "b_ang": 3.184, "c_ang": 5.184, "alpha": 90.0, "beta": 90.0, "gamma": 120.0}, "bulk_modulus_at_fixed_shape_and_sites_GPa": 197, "unstrained_gap_eV": 2.37, "stress_xx_yy_zz_GPa_tension_positive": [-3.3, -3.3, -12.4], "atoms": [{"element": "N", "neighbours_ang": "1 Ga at 1.923, 3 Ga at 1.931", "bader_charge_e": -1.68}, {"element": "Ga", "neighbours_ang": "1 N at 1.923, 3 N at 1.931", "bader_charge_e": 1.68}]}, "structure_r2SCAN": {"space_group": "R3m (160)", "cell_ang": [[3.184, 0.0, 0.0], [1.592, 2.757, 0.0], [-1.592, 0.919, 47.782]], "atoms_ang": ["Ga 0.000 0.000 -0.004", "N 1.592 2.757 1.919", "Ga 1.592 0.919 2.511", "N 1.592 0.919 4.434", "Ga 1.592 2.757 5.026", "N 1.592 2.757 6.948", "Ga 1.592 0.919 7.540", "N 1.592 0.919 9.463", "Ga 1.592 2.757 10.055", "N 1.592 2.757 11.978", "Ga 1.592 0.919 12.570", "N 1.592 0.919 14.492", "Ga 1.592 2.757 15.084", "N 1.592 2.757 17.007", "Ga 1.592 0.919 17.599", "N 1.592 0.919 19.522", "Ga 1.592 2.757 20.113", "N 1.592 2.757 22.037", "Ga 1.592 0.919 22.626", "N 1.592 0.919 24.552", "Ga 0.000 1.838 25.146", "N 0.000 1.838 27.069", "Ga 1.592 0.919 27.661", "N 1.592 0.919 29.583", "Ga 0.000 1.838 30.175", "N 0.000 1.838 32.098", "Ga 1.592 0.919 32.690", "N 1.592 0.919 34.613", "Ga 0.000 1.838 35.204", "N 0.000 1.838 37.127", "Ga 1.592 0.919 37.719", "N 1.592 0.919 39.642", "Ga 0.000 1.838 40.234", "N 0.000 1.838 42.157", "Ga 1.592 0.919 42.748", "N 1.592 0.919 44.671", "Ga 0.000 1.838 45.263", "N 0.000 1.838 47.186"]}, "run_times": ["r²SCAN relaxation of the perfect crystal, in the DFT code (4 atoms): 12 s on 8 vCPUs (AMD EPYC).", "r²SCAN relaxation of a fault, with single points of it and of the perfect crystal, in the DFT code (38 atoms): 121 s on 16 vCPUs (AMD EPYC).", "HSE06 single points on r²SCAN's structures, in the DFT code (38 atoms): 31 s on one H200.", "PBEsol search for the perfect crystal's volume, in the DFT code (4 atoms): 4 s on 8 vCPUs (AMD EPYC).", "PBEsol single points on r²SCAN's structures, in the DFT code (38 atoms): 50 s on 16 vCPUs (AMD EPYC).", "LDA search for the perfect crystal's volume, in the DFT code (4 atoms): 4 s on 8 vCPUs (AMD EPYC).", "LDA single points on r²SCAN's structures, in the DFT code (38 atoms): 49 s on 16 vCPUs (AMD EPYC).", "TASK single points on r²SCAN's structures, in the DFT code (38 atoms): 87 s on 16 vCPUs (AMD EPYC)."]}